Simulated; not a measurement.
{"formula": "Sr2CuGe2Si", "space_group": "Fmmm", "property": "optical response and colour of a metal", "method": {"name": "r²SCAN", "program": "dft", "known_error": "In our tests on 21 metals, its reflectance near 633 nm missed the measured one by 4 percentage points in the median, but by 19 to 28 in copper, TiN and AuAl₂, and in an earlier test by 38 in VN."}, "notes": ["The spectrum is that of independent particles, without local fields or spin–orbit coupling. The free electrons' damping isn't calculated, but taken as 0.1 eV. The transitions between bands are smeared by 0.1 eV, and their lifetimes, which would smooth peaks and dips, are left out.", "A reflectance is a flat surface's at normal incidence, and the colour is that of its mirror reflection in daylight. They and ε are means over polarisations. The film is free-standing and has that mean ε, and the sunlight is AM1.5G. The sphere is far smaller than the wavelength, and a value for a range is a mean over photon energy. The dip is the lowest clear local minimum from 390 to 750 nm, and its place is only rough.", "The lowest plasmon is taken as the first energy at which ε₁ rises through zero with an ε₂ under 2, or under 5 if that zero is sharp. The strongest peak of energy loss can lie far higher. Over 8 eV ε₁ often grazes zero, so the plasmon can be many eV wide, and another zero could have counted. Its energy hasn't been tested against measurement."], "structure": {"cell": {"a": 8.344, "b": 9.316, "c": 14.469}, "sites": [["Sr", "8f", 0.25, 0.25, 0.25], ["Sr", "8h", 0, 0.2452, 0], ["Cu", "8i", 0, 0, 0.3291], ["Ge", "16n", 0.2459, 0, 0.4138], ["Si", "8i", 0, 0, 0.1695]], "relaxed_in": "r²SCAN", "starting_structure": "a calculated one from the Open Quantum Materials Database"}, "values": {"unscreened_plasma_energy_of_free_electrons_eV": 1.78, "least_unscreened_plasma_energy_over_polarisations_eV": 1.32, "polarisation_of_plasmon_and_onset": "along c", "lowest_plasmon_eV": 13.06, "interband_onset_eV": null, "reflectance_percent": {"450 nm": 45, "550 nm": 43, "633 nm": 42, "650 nm": 41}, "permittivity_at_633_nm": {"ε1": 12, "ε2": 17}, "dip_in_reflectance": {"wavelength_nm": 400, "reflectance_percent": 41}, "interband_ε2": {"0.5 eV": 14, "0.75 eV": 20, "1 eV": 14, "1.25 eV": 9.3, "1.5 eV": 8.1, "2 eV": 17, "3 eV": 12, "5 eV": 7.5}, "colour_CIELAB": {"L*": 72, "a*": -2, "b*": -2, "C*": 3}, "sunlight_absorbed_by_an_opaque_piece_percent": 58, "daylight_through_a_10_nm_film_percent": 26, "width_of_hyperbolic_range_eV": 0.0, "absorption_of_a_small_sphere_in_water_um2_per_um3": {"400 to 700 nm": 11, "700 to 1350 nm": 5.6}, "mean_interband_ε2_from_800_to_2500_nm": 13}, "ground_state": {"method": "r²SCAN", "program": "dft", "energy_above_hull_meV_per_atom": 3, "magnetic_order": "none"}, "notes_on_the_results": {"notes": ["The free electrons' plasma energy is 1.78 eV (1.9 along a, 1.3 along b and 2.0 along c). The plasmon is given for light polarised along c, where the crystal conducts best. That polarisation's ε₁ first rises through zero at 0.39 eV, but with an ε₂ of 29 that is too damped to count as a plasmon. The lowest zero that is sharp, or has little loss, is the plasmon at 13.06 eV.", "Up to 8 eV, the mean ε₂ of the transitions between bands has local peaks of 21 at 0.8 eV and 17 at 2.3 eV. For light polarised along c, the ε₂ of the transitions between bands is already over 1 at 0.3 eV, the lowest energy that is looked at, so no onset is given. A clear window, in which it stays under 1 just above the plasmon, is looked for only where the plasmon lies under 5 eV.", "At 633 nm, by axis, ε is 14 + 22i along a, 6.0 + 3.9i along b and 15 + 25i along c. Depending on the polarisation, it reflects 50% along a, 23% along b and 52% along c, a contrast of 30 points by the unrounded values.", "Between 0.5 and 5 eV, a small sphere of it in water absorbs with its most prominent peak at 1.23 eV, where its cross-section for each volume is 6.5 μm² per μm³ and ε is 1.8 + 7.4i for the polarisation that absorbs most. By 5 eV that cross-section has risen further, to 62. The sphere's plasmon needs ε₁ near −3.5 and a small ε₂.", "From 3.26 eV to 6.34 eV, ε₁ is negative for one polarisation and positive for another, and that is the widest of several such stretches. But to count as hyperbolic it has to be larger in size than ε₂ in both, and no such range is 0.05 eV wide. Within that stretch it comes nearest at 5.36 eV, where ε is −3.8 + 5.9i along a, 2.7 + 6.8i along b and −3.5 + 5.1i along c."]}, "run_times": {"this_property": ["r²SCAN single point with independent-particle optics (12 atoms, 243 k-points, 171 bands, k·p interpolation between the k-points): 2.7 min on 4 vCPUs (AMD EPYC)."]}}